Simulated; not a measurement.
{"formula": "Nd2NF3", "space_group": "C2/m", "property": "band gap", "method": {"name": "HSE06, without phonons or spin–orbit coupling", "program": "our DFT code"}, "notes": ["HSE06's band edges were sought on its k-mesh, at points where the ground state's bands lie at or near their edges, and where its own levels pointed to a narrower gap. So a place that symmetry doesn't fix is usually taken from those bands, and is only rough.", "Real 4f levels can lie within the gap, and absorb light below it.", "Coordinates of k are in the reciprocal axes of the conventional cell.", "The remaining notes are on the crystal's structure and ground state.", "Nd is calculated as trivalent, with its 4f electrons held in the core, so their moment and levels are left out. Its PAW file is pslibrary's, regenerated with an added f projector that was set by agreement with VASP."], "structure": {"cell": {"a": 13.596, "b": 4.001, "c": 6.988, "beta": 99.87}, "sites": [["Nd", "4i", 0.1073, 0, 0.3862], ["Nd", "4i", 0.3773, 0, 0.1449], ["N", "4i", 0.0658, 0, 0.6983], ["F", "4i", 0.1999, 0, 0.0936], ["F", "4i", 0.3132, 0, 0.4666], ["F", "4i", 0.431, 0, 0.8285]], "relaxed_in": "r²SCAN", "starting_structure": "a guess, made by putting other elements into another crystal's structure, and relaxing or resizing it with learned potentials"}, "values": {"band_gap_eV": 4.04, "gap_type": "indirect", "valence_top_at": "zone-boundary point k = (0.5, 0.5, 0)", "conduction_bottom_at": "Γ", "least_direct_gap_eV": 4.28, "least_direct_gap_at": "near k = (1, 0.4, 0)"}, "ground_state": {"method": "r²SCAN", "program": "our DFT code", "energy_above_hull_meV_per_atom": 0, "band_gap_eV": 3.28, "magnetic_order_without_4f_moments": "none"}, "notes_on_the_results": {"on_the_method": {"known_error": "In our tests on ten ionic halides to which it gave 4 to 6 eV, HSE06 was 1.1 to 2.6 eV narrower than the measured band gap."}}, "run_times": {"this_property": ["Our DFT code, HSE06 single point with band energies (12 atoms, 36 k-points, bands at 6 k-points): 91 s on 16 vCPUs (Intel Xeon)."]}}